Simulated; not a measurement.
{"material": "amorphous SiO₂/largely crystalline HfO₂ with an oxide layer of 75% Ba and 25% Ca", "family": "dipole layers between amorphous silica and largely crystalline hafnia", "design": {"dopant": "Ca", "codopant": "Ba", "share": 75}, "added_cations_1e14_per_cm2": {"Ba": 5.44, "Ca": 1.81}, "method": "Learned potentials made this structure. NEP89 quenched the two films, and PET-MAD relaxed them, and then, with every mass set to 25 u, melted the middle of the stack at 5000 K, held it at 3200 K for 4.5 ps, cooled it to 1400 K in 9 ps and then to 100 K, and relaxed it. r²SCAN at 500 eV (PAW, Γ point, dipole correction) then relaxed it for up to 12 steps, towards 0.12 eV/Å. Atoms tagged 0 stayed where the potentials put them, and those tagged 2 moved as one body. The undoped stacks' and crystalline oxides' values were calculated beforehand in the DFT code, with the same PAW files. A threshold shift is the vacuum step of a blank, which is the same stack with a layer of HfO₂, less this stack's.", "check_against_measurements": "This method missed its check: for six elements, differences between mean shifts were 0.32 V off, where 0.25 was allowed and predicting no change gives 0.44. That supports a large change's direction, and not its size. The other quantities are unchecked. No measured shift was compared for Ba. No measured shift was compared for Ca.", "limits": "There is no silicon channel, gate metal or fixed charge, and the layer was put at the interface by hand. The potentials have no explicit long-range electrostatics. PET-MAD's energies favour large dipoles more than r²SCAN's do, so it probably exaggerates differences between layers. The slab's free faces can set its gap. The melt's height is fixed by an assumed volume for each oxide, which the added thickness mostly repeats.", "note": "This is one small glass. Its step scatters from glass to glass by 0.6 to 1.2 V, depending on the layer, so only the mean of many is a prediction. A state's shares are as the DFT code divides it among the atoms, and another division would give other shares.", "zero_of_the_shifts": "The blank only adds HfO₂ to HfO₂, which should shift nothing, yet its vacuum step lies 0.26 ± 0.05 V from that of the stack with no layer, for an unknown cause. So the zero of these shifts is unsure by about that much, and those from the blank were mostly more negative than the measured ones.", "threshold_shift_of_all_cells_V": {"mean": -1.33, "standard_error": 0.085, "cells": 128, "mean_from_the_stack_with_no_layer": -1.065}, "r2SCAN": {"vacuum_step_hafnia_less_silica_eV": 0.762, "slab_gap_eV": 3.492, "highest_filled_state_shares": {"Si": 0.0, "O": 0.95, "Hf": 0.05, "Ba": 0.0, "Ca": 0.0}, "lowest_empty_state_shares": {"Si": 0.17, "O": 0.7, "Hf": 0.01, "Ba": 0.09, "Ca": 0.02}, "threshold_shift_V": -3.067, "largest_force_left_eV_per_angstrom": 0.081, "dopants": {"Ba": {"effective_coordination_number": 4.49, "oxygen_bond_angstrom": 2.65, "share_of_its_oxygens_on_Si": 0.62, "share_of_its_oxygens_on_Hf": 0.38}, "Ca": {"effective_coordination_number": 4.22, "oxygen_bond_angstrom": 2.243, "share_of_its_oxygens_on_Si": 0.67, "share_of_its_oxygens_on_Hf": 0.33}}, "Si_O_Si_bridges": 43, "oxygens_on_one_Si": 10, "O_O_bonds": 0}, "structure_from_the_learned_potentials": {"cell_angstrom": [10.5, 10.5, 30.0], "elements": "Si O Si Si Si O O Si O O Si O O O O O Si O Si O O O O Si O Si Si O O O O Si O O O Si Si Si O O O Si Si Si Si O Si O O O O O O Si O O Si O O O O O O O O O Si O O Si O O Hf Hf O O O O Hf O Hf O O O O O O O Hf O O O O Hf Hf O O O Hf Hf O O Hf Hf O O O Hf O O O O O O O Hf Hf O Hf O O O O O O O O Hf O Hf O Hf Hf O O Hf O Hf O Hf O Hf Hf O O Ba O O Ba Ba Ca O Ca O O O O Ba Ba Ba", "tags": "0001010000011000011101010110001101000011101101101010110000110100111010112122212111221112112122221221222122112211222122111122111212112112212211111111111111111111", "positions_angstrom": [[4.517, 4.554, 6.437], [3.075, 4.313, 7.13], [4.161, 9.939, 6.454], [6.953, 8.564, 12.387], [8.043, 7.101, 6.52], [4.081, 0.869, 10.533], [4.951, 3.144, 5.781], [3.866, 0.668, 8.935], [1.1, 3.578, 8.797], [8.564, 9.489, 8.886], [5.426, 1.963, 6.798], [9.254, 0.296, 11.149], [10.444, 2.093, 12.731], [9.339, 2.092, 8.525], [1.422, 2.11, 6.69], [8.844, 5.83, 5.923], [1.598, 0.598, 7.271], [6.697, 10.167, 12.581], [3.453, 1.99, 11.612], [8.194, 8.386, 11.298], [9.036, 8.365, 6.582], [6.767, 5.28, 12.153], [6.899, 2.22, 7.363], [1.1, 4.898, 13.813], [2.257, 0.732, 8.749], [5.652, 6.216, 11.454], [9.163, 9.315, 10.404], [7.51, 6.721, 8.017], [4.508, 1.939, 8.152], [8.569, 0.456, 6.629], [2.365, 7.933, 11.985], [0.825, 8.474, 12.027], [5.689, 4.797, 7.544], [1.978, 2.553, 11.122], [2.621, 10.382, 6.235], [6.006, 6.187, 8.316], [9.541, 4.578, 6.639], [8.461, 1.982, 7.144], [4.195, 5.954, 12.203], [5.67, 5.898, 9.856], [0.136, 8.624, 10.523], [9.264, 9.726, 7.418], [2.452, 1.971, 14.426], [3.236, 7.011, 13.028], [1.624, 3.633, 7.244], [3.169, 1.345, 13.084], [10.03, 0.529, 12.606], [5.227, 0.574, 5.983], [5.747, 7.843, 11.577], [0.638, 4.596, 6.38], [1.875, 3.468, 14.038], [5.017, 7.252, 7.595], [0.815, 10.044, 12.601], [7.31, 0.488, 13.895], [9.304, 4.631, 8.272], [4.519, 5.859, 5.446], [5.155, 7.275, 5.969], [0.322, 10.137, 7.463], [0.011, 7.633, 13.075], [4.584, 3.1, 11.75], [6.736, 7.377, 5.585], [2.251, 6.038, 13.954], [4.384, 8.617, 5.548], [4.37, 9.854, 8.094], [0.736, 4.715, 12.203], [9.803, 3.38, 10.72], [0.622, 3.178, 11.727], [8.979, 3.137, 6.122], [3.959, 7.878, 14.15], [10.008, 3.449, 9.158], [1.378, 0.964, 15.055], [10.204, 5.093, 14.536], [3.702, 2.959, 23.034], [1.958, 6.6, 20.36], [8.945, 1.548, 22.548], [3.704, 1.587, 24.508], [1.955, 4.077, 22.732], [3.67, 0.196, 20.363], [0.203, 2.963, 23.029], [7.18, 2.706, 20.818], [5.479, 1.336, 20.443], [0.215, 5.489, 20.57], [5.45, 1.549, 22.548], [3.7, 6.847, 24.479], [0.187, 2.704, 20.781], [0.213, 7.969, 20.887], [5.674, 10.481, 18.815], [1.957, 9.334, 22.72], [5.444, 6.592, 20.345], [8.923, 10.447, 18.874], [7.202, 4.408, 24.552], [8.996, 5.162, 18.719], [3.699, 4.405, 24.554], [0.205, 8.217, 23.0], [5.45, 5.555, 24.118], [8.951, 4.074, 22.737], [8.931, 7.975, 18.919], [3.708, 9.643, 24.538], [8.955, 0.293, 24.126], [0.129, 9.263, 19.348], [5.45, 4.075, 22.742], [0.204, 4.408, 24.547], [7.205, 8.214, 23.004], [3.724, 4.054, 19.437], [0.202, 6.847, 24.472], [5.448, 6.802, 22.526], [3.757, 2.678, 20.986], [8.953, 6.489, 20.329], [5.46, 9.332, 22.723], [1.954, 6.807, 22.522], [2.183, 2.668, 19.049], [8.867, 2.668, 18.846], [7.2, 1.589, 24.509], [0.206, 9.645, 24.538], [0.204, 1.588, 24.499], [8.918, 1.408, 20.403], [3.706, 8.215, 23.002], [7.2, 6.848, 24.48], [7.192, 4.0, 18.877], [3.724, 7.968, 20.746], [7.168, 7.951, 20.896], [2.066, 5.169, 18.88], [8.946, 6.804, 22.522], [7.209, 9.644, 24.543], [7.307, 7.775, 13.723], [7.183, 5.467, 20.459], [7.226, 0.171, 20.813], [1.954, 5.555, 24.11], [1.873, 8.036, 18.854], [7.2, 2.961, 23.035], [0.483, 3.383, 17.174], [7.257, 9.27, 19.39], [8.952, 5.555, 24.113], [0.168, 0.169, 20.772], [5.291, 5.224, 18.794], [5.457, 0.293, 24.127], [1.958, 1.551, 22.546], [0.199, 3.975, 19.029], [8.955, 9.332, 22.721], [1.958, 0.293, 24.124], [3.561, 2.338, 15.545], [1.927, 1.281, 20.452], [3.708, 9.208, 18.935], [3.746, 9.463, 16.952], [5.544, 7.988, 18.789], [5.124, 4.043, 14.093], [5.344, 2.695, 18.958], [3.715, 5.461, 20.836], [9.134, 2.985, 15.744], [5.78, 8.114, 15.945], [1.866, 1.692, 17.149], [6.856, 10.363, 15.278], [8.852, 6.265, 13.046], [6.957, 2.058, 13.662], [8.97, 0.3, 13.796], [6.982, 3.715, 16.9], [1.636, 0.049, 18.68], [5.595, 1.463, 16.739], [6.878, 2.52, 11.033], [1.854, 8.904, 15.364]]}, "structure_after_r2SCAN": {"cell_angstrom": [10.5, 10.5, 30.0], "elements": "Si O Si Si Si O O Si O O Si O O O O O Si O Si O O O O Si O Si Si O O O O Si O O O Si Si Si O O O Si Si Si Si O Si O O O O O O Si O O Si O O O O O O O O O Si O O Si O O Hf Hf O O O O Hf O Hf O O O O O O O Hf O O O O Hf Hf O O O Hf Hf O O Hf Hf O O O Hf O O O O O O O Hf Hf O Hf O O O O O O O O Hf O Hf O Hf Hf O O Hf O Hf O Hf O Hf Hf O O Ba O O Ba Ba Ca O Ca O O O O Ba Ba Ba", "tags": "0001010000011000011101010110001101000011101101101010110000110100111010112122212111221112112122221221222122112211222122111122111212112112212211111111111111111111", "positions_angstrom": [[4.517, 4.554, 6.437], [3.075, 4.313, 7.13], [4.161, 9.939, 6.454], [7.006, 8.592, 12.446], [8.043, 7.101, 6.52], [4.13, 0.84, 10.518], [4.951, 3.144, 5.781], [3.866, 0.668, 8.935], [1.1, 3.578, 8.797], [8.564, 9.489, 8.886], [5.426, 1.963, 6.798], [9.326, 0.31, 11.135], [10.554, 2.059, 12.703], [9.339, 2.092, 8.525], [1.422, 2.11, 6.69], [8.844, 5.83, 5.923], [1.598, 0.598, 7.271], [6.751, 10.191, 12.711], [3.522, 1.936, 11.638], [8.206, 8.45, 11.312], [9.036, 8.365, 6.582], [6.804, 5.302, 12.14], [6.899, 2.22, 7.363], [1.184, 4.823, 13.788], [2.257, 0.732, 8.749], [5.684, 6.26, 11.475], [9.21, 9.321, 10.41], [7.51, 6.721, 8.017], [4.508, 1.939, 8.152], [8.569, 0.456, 6.629], [2.413, 7.907, 12.027], [0.866, 8.432, 12.041], [5.689, 4.797, 7.544], [2.077, 2.511, 11.078], [2.621, 10.382, 6.235], [6.006, 6.187, 8.316], [9.541, 4.578, 6.639], [8.461, 1.982, 7.144], [4.252, 5.992, 12.256], [5.67, 5.96, 9.862], [0.177, 8.614, 10.515], [9.264, 9.726, 7.418], [2.605, 1.931, 14.418], [3.265, 7.02, 13.118], [1.624, 3.633, 7.244], [3.176, 1.22, 13.055], [10.114, 0.504, 12.598], [5.227, 0.574, 5.983], [5.798, 7.882, 11.626], [0.638, 4.596, 6.38], [1.983, 3.411, 14.024], [5.017, 7.252, 7.595], [0.865, 9.995, 12.605], [7.439, 0.5, 14.006], [9.304, 4.631, 8.272], [4.519, 5.859, 5.446], [5.155, 7.275, 5.969], [0.322, 10.137, 7.463], [0.012, 7.548, 13.009], [4.666, 3.02, 11.85], [6.736, 7.377, 5.585], [2.295, 5.988, 13.978], [4.384, 8.617, 5.548], [4.37, 9.854, 8.094], [0.898, 4.665, 12.16], [9.865, 3.367, 10.723], [0.725, 3.138, 11.693], [8.979, 3.137, 6.122], [3.994, 7.84, 14.272], [10.008, 3.449, 9.158], [1.563, 1.012, 15.212], [10.249, 4.945, 14.453], [4.018, 3.463, 23.021], [2.26, 7.08, 20.344], [9.261, 2.052, 22.536], [4.02, 2.091, 24.496], [2.27, 4.581, 22.719], [3.983, 0.697, 20.408], [0.519, 3.467, 23.017], [7.486, 3.204, 20.78], [5.788, 1.835, 20.443], [0.527, 5.972, 20.541], [5.766, 2.053, 22.535], [4.016, 7.351, 24.467], [0.493, 3.205, 20.733], [0.546, 8.458, 20.87], [5.944, 10.938, 18.853], [2.273, 9.838, 22.707], [5.767, 7.065, 20.345], [9.255, 10.932, 18.839], [7.518, 4.912, 24.54], [9.296, 5.633, 18.705], [4.015, 4.909, 24.542], [0.521, 8.721, 22.988], [5.766, 6.059, 24.105], [9.267, 4.578, 22.725], [9.265, 8.452, 18.916], [4.024, 10.147, 24.526], [9.271, 0.797, 24.113], [0.452, 9.756, 19.354], [5.766, 4.579, 22.73], [0.52, 4.911, 24.534], [7.521, 8.718, 22.992], [4.032, 4.535, 19.411], [0.517, 7.351, 24.459], [5.764, 7.306, 22.513], [4.071, 3.184, 20.964], [9.26, 6.968, 20.324], [5.775, 9.836, 22.71], [2.27, 7.311, 22.509], [2.512, 3.139, 19.015], [9.143, 3.123, 18.788], [7.515, 2.093, 24.497], [0.522, 10.149, 24.526], [0.52, 2.092, 24.487], [9.23, 1.897, 20.388], [4.022, 8.719, 22.989], [7.515, 7.351, 24.468], [7.482, 4.468, 18.855], [4.027, 8.459, 20.716], [7.5, 8.431, 20.879], [2.369, 5.651, 18.84], [9.262, 7.308, 22.51], [7.525, 10.148, 24.531], [7.367, 7.782, 13.767], [7.486, 5.94, 20.429], [7.556, 0.664, 20.777], [2.27, 6.059, 24.098], [2.167, 8.486, 18.798], [7.516, 3.465, 23.022], [0.781, 3.814, 17.151], [7.579, 9.745, 19.38], [9.268, 6.059, 24.1], [0.482, 0.671, 20.756], [5.599, 5.71, 18.749], [5.773, 0.797, 24.114], [2.274, 2.055, 22.534], [0.509, 4.467, 18.996], [9.27, 9.836, 22.708], [2.274, 0.797, 24.112], [3.805, 2.386, 15.415], [2.248, 1.784, 20.453], [4.035, 9.698, 18.995], [4.093, 9.777, 16.99], [5.889, 8.454, 18.81], [5.222, 4.21, 14.152], [5.63, 3.15, 18.911], [4.023, 5.952, 20.799], [9.349, 2.999, 15.979], [5.96, 8.173, 16.07], [2.173, 2.121, 17.144], [7.054, 10.411, 15.426], [8.866, 6.216, 13.153], [7.094, 2.076, 13.797], [9.071, 0.281, 13.797], [7.245, 4.14, 16.864], [2.015, 0.499, 18.702], [5.879, 1.757, 16.73], [6.988, 2.435, 11.233], [2.096, 8.976, 15.796]]}, "run_times": ["melt and quench of 2 cells with the learned potential PET-MAD, 64 runs (160 atoms): 2,040 to 4,809 s each on 4 vCPUs (AMD EPYC, Intel Xeon).", "r²SCAN relaxation, 128 runs (160 atoms): 93 to 1,182 s each on 16 vCPUs (AMD EPYC, Intel Xeon).", "HSE06 single point, 4 runs (160 atoms): 399 to 710 s each on 16 vCPUs (AMD EPYC, Intel Xeon)."]}